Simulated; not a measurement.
{"material": "amorphous Sm₀.₉Ta₀.₁O₁.₆ on GaN", "family": "amorphous insulators on GaN and silicon carbide", "design": {"channel": "GaN", "host": "Sm", "guest": "Ta", "share": 0.1, "nitrogen": 0}, "what": "one periodic stack of amorphous Sm₀.₉Ta₀.₁O₁.₆ and GaN(0001), with two interfaces", "formula": "Ga120Sm36Ta4H18N120O73", "method": "Quenched from the melt with the learned potential PET-MAD, and partly relaxed in r²SCAN (our DFT code) with the channel's inner planes held. The barriers use this stack's line-up, HSE06 edges for the channel, and dielectric-dependent PBE0 edges for the vibrating glass. The channel is two mirrored halves, whose backs are capped with hydrogen and face each other across a gap.", "check_against_measurements": {"summary": "Barriers for holes were compared with 18 photoemission values from three groups, mostly of simple oxides on GaN. A change of insulator within one group's values was 0.63 eV off, against 1.03 eV for predicting no change, but among the metal oxides alone it was hardly better than predicting no change. Barriers for electrons failed the same check (1.6 eV off, no better than no change), and oxynitrides, the interface's own dipole and the other properties are unchecked.", "properties": {"barrier for holes": {"bar": "missed, with an error in a change of 0.63 eV, where 0.5 was allowed and predicting no change gives 1.03", "least_change_taken_as_resolved": "0.65 eV"}}, "failed": {"barrier for electrons": "an error in a change of 1.63 eV, against a bar of 0.50 and 1.60 for predicting no change"}}, "known_limit": "Against 12 measured cases on GaN and SiC, ten of this method's conduction edges were within about 0.8 eV, as often high as low. MgO's was about 3 eV too low, and that of an oxide of Al and Ti 1.5 eV too high. So a change in the barrier for electrons between insulators was no better than predicting none. Where our DFT code holds a lanthanide's 4f shell in the core, it uses pslibrary's PAW files with an added f projector. That projector was set by agreement with VASP, so a repeat in VASP isn't wholly independent.", "caveats": ["The learned potential treated Sm as Y. DFT has Sm with its 4f shell in the core, so the edges leave out any 4f levels.", "By our own rule, a cell is partly crystallised if its cations' strongest Bragg peak is over half a perfect crystal's. Glassy ones have 0.15 to 0.4 of it, and some lie between.", "The hybrid's gaps of these glasses can miss those of real films by about 2 eV either way. Silica's is 9.9 eV against a measured 8.9 (Afanas'ev and Stesmans, 2000), and MgO's barriers on GaN are 2.3 eV for holes and 0.1 for electrons, against a measured 1.2 and 2.8 (Supardan and colleagues, 2019)."], "quench_ps": 13.8, "partly_crystallised": false, "strongest_bragg_peak_of_the_cations": 0.316, "barriers_ev": {"electrons": 1.243, "holes": 0.961}, "r2scan_gap_at_one_k_point_ev": 2.388, "largest_force_left_ev_angstrom": 0.415, "structure_from_learned_potential": {"lattice_angstrom": [[9.567, 5.524, 0.0], [-9.567, 5.524, 0.0], [0.0, 0.0, 45.856]], "sites_fractional": [["Ga", 0.9989, 0.506, 0.613], ["Ga", 0.172, 0.8435, 0.6107], ["Ga", 0.996, 0.9986, 0.6128], ["Ga", 0.1613, 0.3329, 0.6117], ["Ga", 0.3298, 0.6667, 0.6132], ["Ga", 0.3323, 0.1703, 0.6093], ["Ga", 0.5021, 0.5024, 0.6125], ["Ga", 0.6639, 0.835, 0.612], ["Ga", 0.5012, 0.0051, 0.6103], ["Ga", 0.6668, 0.3331, 0.611], ["Ga", 0.8294, 0.6666, 0.6134], ["Ga", 0.8348, 0.1667, 0.6106], ["N", 0.1666, 0.6712, 0.5983], ["N", 0.3365, 0.0062, 0.5961], ["N", 0.1604, 0.1662, 0.5978], ["N", 0.3316, 0.4995, 0.5992], ["N", 0.4959, 0.8333, 0.5981], ["N", 0.5021, 0.337, 0.5972], ["N", 0.6661, 0.669, 0.5982], ["N", 0.8317, 0.9989, 0.5975], ["N", 0.6698, 0.1687, 0.5971], ["N", 0.8325, 0.503, 0.5982], ["N", 0.9972, 0.8333, 0.5988], ["N", 0.9992, 0.3389, 0.5981], ["Ga", 0.1668, 0.667, 0.5556], ["Ga", 0.3338, 0.0005, 0.5543], ["Ga", 0.1651, 0.1663, 0.5552], ["Ga", 0.3334, 0.5001, 0.5559], ["Ga", 0.4993, 0.8329, 0.5555], ["Ga", 0.5008, 0.3343, 0.555], ["Ga", 0.6669, 0.6669, 0.5556], ["Ga", 0.8332, 0.9995, 0.5552], ["Ga", 0.6672, 0.1671, 0.5548], ["Ga", 0.8337, 0.5009, 0.5556], ["Ga", 0.9991, 0.8331, 0.5558], ["Ga", 0.0001, 0.3346, 0.5554], ["N", 0.0, 0.5, 0.5413], ["N", 0.1667, 0.8333, 0.5413], ["N", 0.0, 0.0, 0.5413], ["N", 0.1667, 0.3333, 0.5413], ["N", 0.3333, 0.6667, 0.5413], ["N", 0.3333, 0.1667, 0.5413], ["N", 0.5, 0.5, 0.5413], ["N", 0.6667, 0.8333, 0.5413], ["N", 0.5, 0.0, 0.5413], ["N", 0.6667, 0.3333, 0.5413], ["N", 0.8333, 0.6667, 0.5413], ["N", 0.8333, 0.1667, 0.5413], ["Ga", 0.0, 0.5, 0.4986], ["Ga", 0.1667, 0.8333, 0.4986], ["Ga", 0.0, 0.0, 0.4986], ["Ga", 0.1667, 0.3333, 0.4986], ["Ga", 0.3333, 0.6667, 0.4986], ["Ga", 0.3333, 0.1667, 0.4986], ["Ga", 0.5, 0.5, 0.4986], ["Ga", 0.6667, 0.8333, 0.4986], ["Ga", 0.5, 0.0, 0.4986], ["Ga", 0.6667, 0.3333, 0.4986], ["Ga", 0.8333, 0.6667, 0.4986], ["Ga", 0.8333, 0.1667, 0.4986], ["N", 0.1667, 0.6667, 0.4846], ["N", 0.3333, 1.0, 0.4846], ["N", 0.1667, 0.1667, 0.4846], ["N", 0.3333, 0.5, 0.4846], ["N", 0.5, 0.8333, 0.4846], ["N", 0.5, 0.3333, 0.4846], ["N", 0.6667, 0.6667, 0.4846], ["N", 0.8333, 1.0, 0.4846], ["N", 0.6667, 0.1667, 0.4846], ["N", 0.8333, 0.5, 0.4846], ["N", 0.0, 0.8333, 0.4846], ["N", 1.0, 0.3333, 0.4846], ["Ga", 0.1667, 0.6667, 0.4419], ["Ga", 0.3333, 1.0, 0.4419], ["Ga", 0.1667, 0.1667, 0.4419], ["Ga", 0.3333, 0.5, 0.4419], ["Ga", 0.5, 0.8333, 0.4419], ["Ga", 0.5, 0.3333, 0.4419], ["Ga", 0.6667, 0.6667, 0.4419], ["Ga", 0.8333, 1.0, 0.4419], ["Ga", 0.6667, 0.1667, 0.4419], ["Ga", 0.8333, 0.5, 0.4419], ["Ga", 0.0, 0.8333, 0.4419], ["Ga", 1.0, 0.3333, 0.4419], ["N", 0.0, 0.5, 0.428], ["N", 0.1667, 0.8333, 0.428], ["N", 0.0, 0.0, 0.428], ["N", 0.1667, 0.3333, 0.428], ["N", 0.3333, 0.6667, 0.428], ["N", 0.3333, 0.1667, 0.428], ["N", 0.5, 0.5, 0.428], ["N", 0.6667, 0.8333, 0.428], ["N", 0.5, 0.0, 0.428], ["N", 0.6667, 0.3333, 0.428], ["N", 0.8333, 0.6667, 0.428], ["N", 0.8333, 0.1667, 0.428], ["Ga", 0.0, 0.5, 0.3853], ["Ga", 0.1667, 0.8333, 0.3853], ["Ga", 0.0, 0.0, 0.3853], ["Ga", 0.1667, 0.3333, 0.3853], ["Ga", 0.3333, 0.6667, 0.3853], ["Ga", 0.3333, 0.1667, 0.3853], ["Ga", 0.5, 0.5, 0.3853], ["Ga", 0.6667, 0.8333, 0.3853], ["Ga", 0.5, 0.0, 0.3853], ["Ga", 0.6667, 0.3333, 0.3853], ["Ga", 0.8333, 0.6667, 0.3853], ["Ga", 0.8333, 0.1667, 0.3853], ["N", 0.1667, 0.6667, 0.3714], ["N", 0.3333, 1.0, 0.3714], ["N", 0.1667, 0.1667, 0.3714], ["N", 0.3333, 0.5, 0.3714], ["N", 0.5, 0.8333, 0.3714], ["N", 0.5, 0.3333, 0.3714], ["N", 0.6667, 0.6667, 0.3714], ["N", 0.8333, 1.0, 0.3714], ["N", 0.6667, 0.1667, 0.3714], ["N", 0.8333, 0.5, 0.3714], ["N", 0.0, 0.8333, 0.3714], ["N", 1.0, 0.3333, 0.3714], ["H", 0.3333, 1.0, 0.3491], ["H", 0.1667, 0.1667, 0.3491], ["H", 0.3333, 0.5, 0.3491], ["H", 0.5, 0.8333, 0.3491], ["H", 0.6667, 0.6667, 0.3491], ["H", 0.6667, 0.1667, 0.3491], ["H", 0.8333, 0.5, 0.3491], ["H", 0.0, 0.8333, 0.3491], ["H", 1.0, 0.3333, 0.3491], ["Ga", 0.0047, 0.5026, 0.0013], ["Ga", 0.1596, 0.8371, 1.0], ["Ga", 0.0009, 0.0051, 0.0011], ["Ga", 0.1668, 0.3341, 0.9997], ["Ga", 0.3347, 0.678, 0.9978], ["Ga", 0.3401, 0.1692, 0.9973], ["Ga", 0.4968, 0.4978, 0.9998], ["Ga", 0.6654, 0.8337, 0.0017], ["Ga", 0.5012, 0.0046, 0.0009], ["Ga", 0.6734, 0.3433, 0.0017], ["Ga", 0.8328, 0.6727, 0.0008], ["Ga", 0.8318, 0.1671, 0.9991], ["N", 0.1685, 0.6741, 0.0139], ["N", 0.3316, 0.0013, 0.0133], ["N", 0.1732, 0.1709, 0.013], ["N", 0.3308, 0.5056, 0.0122], ["N", 0.5, 0.8371, 0.0144], ["N", 0.5011, 0.3346, 0.0142], ["N", 0.6625, 0.6651, 0.0144], ["N", 0.8324, 0.0025, 0.0142], ["N", 0.6696, 0.1717, 0.0139], ["N", 0.8404, 0.5092, 0.0149], ["N", 0.9972, 0.8386, 0.015], ["N", 0.9992, 0.3309, 0.0138], ["Ga", 0.1677, 0.6682, 0.0563], ["Ga", 0.3329, 0.0005, 0.0561], ["Ga", 0.1686, 0.1675, 0.0561], ["Ga", 0.333, 0.5013, 0.0557], ["Ga", 0.4993, 0.8333, 0.0567], ["Ga", 0.4995, 0.333, 0.0565], ["Ga", 0.6661, 0.666, 0.0568], ["Ga", 0.8333, 0.0006, 0.0568], ["Ga", 0.6675, 0.1672, 0.0566], ["Ga", 0.8346, 0.5015, 0.057], ["Ga", 0.9998, 0.8338, 0.0571], ["Ga", 0.9997, 0.3325, 0.0565], ["N", 0.0, 0.5, 0.0706], ["N", 0.1667, 0.8333, 0.0706], ["N", 0.0, 0.0, 0.0706], ["N", 0.1667, 0.3333, 0.0706], ["N", 0.3333, 0.6667, 0.0706], ["N", 0.3333, 0.1667, 0.0706], ["N", 0.5, 0.5, 0.0706], ["N", 0.6667, 0.8333, 0.0706], ["N", 0.5, 0.0, 0.0706], ["N", 0.6667, 0.3333, 0.0706], ["N", 0.8333, 0.6667, 0.0706], ["N", 0.8333, 0.1667, 0.0706], ["Ga", 0.0, 0.5, 0.1133], ["Ga", 0.1667, 0.8333, 0.1133], ["Ga", 0.0, 0.0, 0.1133], ["Ga", 0.1667, 0.3333, 0.1133], ["Ga", 0.3333, 0.6667, 0.1133], ["Ga", 0.3333, 0.1667, 0.1133], ["Ga", 0.5, 0.5, 0.1133], ["Ga", 0.6667, 0.8333, 0.1133], ["Ga", 0.5, 0.0, 0.1133], ["Ga", 0.6667, 0.3333, 0.1133], ["Ga", 0.8333, 0.6667, 0.1133], ["Ga", 0.8333, 0.1667, 0.1133], ["N", 0.1667, 0.6667, 0.1272], ["N", 0.3333, 1.0, 0.1272], ["N", 0.1667, 0.1667, 0.1272], ["N", 0.3333, 0.5, 0.1272], ["N", 0.5, 0.8333, 0.1272], ["N", 0.5, 0.3333, 0.1272], ["N", 0.6667, 0.6667, 0.1272], ["N", 0.8333, 1.0, 0.1272], ["N", 0.6667, 0.1667, 0.1272], ["N", 0.8333, 0.5, 0.1272], ["N", 0.0, 0.8333, 0.1272], ["N", 1.0, 0.3333, 0.1272], ["Ga", 0.1667, 0.6667, 0.1699], ["Ga", 0.3333, 1.0, 0.1699], ["Ga", 0.1667, 0.1667, 0.1699], ["Ga", 0.3333, 0.5, 0.1699], ["Ga", 0.5, 0.8333, 0.1699], ["Ga", 0.5, 0.3333, 0.1699], ["Ga", 0.6667, 0.6667, 0.1699], ["Ga", 0.8333, 1.0, 0.1699], ["Ga", 0.6667, 0.1667, 0.1699], ["Ga", 0.8333, 0.5, 0.1699], ["Ga", 0.0, 0.8333, 0.1699], ["Ga", 1.0, 0.3333, 0.1699], ["N", 0.0, 0.5, 0.1839], ["N", 0.1667, 0.8333, 0.1839], ["N", 0.0, 0.0, 0.1839], ["N", 0.1667, 0.3333, 0.1839], ["N", 0.3333, 0.6667, 0.1839], ["N", 0.3333, 0.1667, 0.1839], ["N", 0.5, 0.5, 0.1839], ["N", 0.6667, 0.8333, 0.1839], ["N", 0.5, 0.0, 0.1839], ["N", 0.6667, 0.3333, 0.1839], ["N", 0.8333, 0.6667, 0.1839], ["N", 0.8333, 0.1667, 0.1839], ["Ga", 0.0, 0.5, 0.2265], ["Ga", 0.1667, 0.8333, 0.2265], ["Ga", 0.0, 0.0, 0.2265], ["Ga", 0.1667, 0.3333, 0.2265], ["Ga", 0.3333, 0.6667, 0.2265], ["Ga", 0.3333, 0.1667, 0.2265], ["Ga", 0.5, 0.5, 0.2265], ["Ga", 0.6667, 0.8333, 0.2265], ["Ga", 0.5, 0.0, 0.2265], ["Ga", 0.6667, 0.3333, 0.2265], ["Ga", 0.8333, 0.6667, 0.2265], ["Ga", 0.8333, 0.1667, 0.2265], ["N", 0.1667, 0.6667, 0.2405], ["N", 0.3333, 1.0, 0.2405], ["N", 0.1667, 0.1667, 0.2405], ["N", 0.3333, 0.5, 0.2405], ["N", 0.5, 0.8333, 0.2405], ["N", 0.5, 0.3333, 0.2405], ["N", 0.6667, 0.6667, 0.2405], ["N", 0.8333, 1.0, 0.2405], ["N", 0.6667, 0.1667, 0.2405], ["N", 0.8333, 0.5, 0.2405], ["N", 0.0, 0.8333, 0.2405], ["N", 1.0, 0.3333, 0.2405], ["H", 0.3333, 1.0, 0.2628], ["H", 0.1667, 0.1667, 0.2628], ["H", 0.3333, 0.5, 0.2628], ["H", 0.5, 0.8333, 0.2628], ["H", 0.6667, 0.6667, 0.2628], ["H", 0.6667, 0.1667, 0.2628], ["H", 0.8333, 0.5, 0.2628], ["H", 0.0, 0.8333, 0.2628], ["H", 1.0, 0.3333, 0.2628], ["O", 0.8461, 0.0244, 0.7048], ["Sm", 0.9869, 0.8701, 0.9288], ["Ta", 0.748, 0.9369, 0.8721], ["O", 0.144, 0.1755, 0.7018], ["Sm", 0.2973, 0.8656, 0.9337], ["O", 0.6063, 0.7909, 0.8987], ["O", 0.3727, 0.1778, 0.9571], ["Sm", 0.9755, 0.6907, 0.8049], ["O", 0.5118, 0.496, 0.6527], ["O", 0.3687, 0.9513, 0.7592], ["O", 0.4845, 0.4811, 0.9597], ["O", 0.8537, 0.1631, 0.6507], ["Sm", 0.5085, 0.1115, 0.8614], ["Ta", 0.9884, 0.1454, 0.6787], ["Sm", 0.2754, 0.007, 0.7992], ["O", 0.7785, 0.3766, 0.9037], ["O", 0.3412, 0.1329, 0.8404], ["Sm", 0.7016, 0.4859, 0.8717], ["O", 0.5211, 0.023, 0.8196], ["O", 0.3199, 0.6588, 0.6539], ["O", 0.6932, 0.3051, 0.8478], ["O", 0.7981, 0.6585, 0.9062], ["Sm", 0.4832, 0.6207, 0.7407], ["Sm", 0.341, 0.318, 0.9273], ["O", 0.0079, 0.311, 0.9099], ["O", 0.1967, 0.2903, 0.8311], ["O", 0.8474, 0.9897, 0.7761], ["Sm", 0.9456, 0.3816, 0.7453], ["O", 0.6774, 0.3279, 0.6512], ["O", 0.5745, 0.7963, 0.7744], ["O", 0.6503, 0.8337, 0.6518], ["Sm", 0.4138, 0.8049, 0.8029], ["O", 0.7915, 0.6687, 0.7815], ["O", 0.1366, 0.6664, 0.9114], ["O", 0.7135, 0.0806, 0.877], ["Sm", 0.6577, 0.4694, 0.6804], ["O", 0.225, 0.1569, 0.7794], ["O", 0.0248, 0.4969, 0.962], ["O", 0.133, 0.1485, 0.9092], ["O", 0.4046, 0.4468, 0.7703], ["Sm", 0.0238, 0.1241, 0.8031], ["O", 0.0605, 0.9389, 0.8175], ["O", 0.2075, 0.7882, 0.8202], ["O", 0.5354, 0.2599, 0.786], ["O", 0.082, 0.7808, 0.7613], ["O", 0.9114, 0.2488, 0.824], ["Sm", 0.5666, 0.2177, 0.9328], ["Sm", 0.1062, 0.7104, 0.8662], ["O", 0.2918, 0.6708, 0.7596], ["Sm", 0.7449, 0.2247, 0.6808], ["O", 0.5098, 0.014, 0.9607], ["Sm", 0.1426, 0.0707, 0.8628], ["Sm", 0.6317, 0.655, 0.9348], ["O", 0.3654, 0.5129, 0.9064], ["O", 0.3327, 0.7067, 0.9574], ["O", 0.3054, 0.475, 0.7111], ["Sm", 0.8507, 0.6259, 0.7397], ["Sm", 0.7239, 0.2483, 0.804], ["O", 0.1425, 0.3225, 0.6537], ["Sm", 0.644, 0.968, 0.9334], ["Sm", 0.4863, 0.8436, 0.676], ["O", 0.1329, 0.852, 0.9599], ["Sm", 0.3316, 0.3413, 0.6763], ["O", 0.19, 0.8848, 0.6499], ["Sm", 0.7394, 0.8072, 0.8017], ["Sm", 0.4123, 0.3449, 0.8103], ["O", 0.1556, 0.3167, 0.9574], ["Sm", 0.3644, 0.054, 0.6773], ["Sm", 0.5536, 0.2107, 0.7408], ["O", 0.6268, 0.8207, 0.8416], ["O", 0.3279, 0.1828, 0.6486], ["Ta", 0.2276, 0.7779, 0.7411], ["O", 0.4949, 0.3056, 0.8989], ["O", 0.0071, 0.5287, 0.6533], ["O", 0.5472, 0.507, 0.844], ["O", 0.9139, 0.0038, 0.8511], ["O", 0.9677, 0.3012, 0.7003], ["O", 0.9738, 0.9984, 0.6541], ["Sm", 0.8797, 0.5312, 0.9375], ["O", 0.1346, 0.9047, 0.8914], ["O", 0.0753, 0.3156, 0.7701], ["Sm", 0.4543, 0.6138, 0.8642], ["O", 0.5724, 0.0687, 0.7074], ["O", 0.6543, 0.8234, 0.9616], ["O", 0.8565, 0.9899, 0.9114], ["O", 0.6616, 0.6076, 0.7165], ["Sm", 0.2264, 0.2904, 0.7453], ["Sm", 0.8894, 0.3148, 0.8704], ["O", 0.341, 0.6153, 0.8269], ["O", 0.9425, 0.7866, 0.7078], ["O", 0.8313, 0.6874, 0.9605], ["O", 0.0735, 0.5019, 0.8565], ["O", 0.5859, 0.8075, 0.7123], ["O", 0.0018, 0.0262, 0.961], ["O", 0.5097, 0.0231, 0.6505], ["O", 0.7569, 0.3973, 0.7169], ["O", 0.9199, 0.4797, 0.7845], ["O", 0.9002, 0.6305, 0.8488], ["Sm", 0.0382, 0.7232, 0.6758], ["O", 0.7067, 0.3714, 0.9626], ["Sm", 0.1494, 0.5025, 0.6823], ["Sm", 0.7002, 0.9848, 0.7433], ["Sm", 0.7728, 0.8072, 0.6864], ["O", 0.4486, 0.2638, 0.7047], ["O", 0.8241, 0.6633, 0.6548], ["O", 0.4768, 0.011, 0.9053], ["Ta", 0.9973, 0.1675, 0.9341], ["Sm", 0.1892, 0.5201, 0.931], ["O", 0.8308, 0.1457, 0.957], ["Sm", 0.1274, 0.4429, 0.8158], ["O", 0.2806, 0.8404, 0.7014], ["O", 0.7399, 0.1932, 0.7576], ["O", 0.0673, 0.5972, 0.7184]]}, "structure_after_r2scan": {"lattice_angstrom": [[9.567, 5.524, 0.0], [-9.567, 5.524, 0.0], [0.0, 0.0, 45.856]], "sites_fractional": [["Ga", 0.9958, 0.5044, 0.6127], ["Ga", 0.1753, 0.843, 0.6101], ["Ga", 0.9949, 0.9975, 0.612], ["Ga", 0.1585, 0.3311, 0.6107], ["Ga", 0.3272, 0.6614, 0.6113], ["Ga", 0.3321, 0.1699, 0.6088], ["Ga", 0.5047, 0.5042, 0.6106], ["Ga", 0.6635, 0.835, 0.6108], ["Ga", 0.5023, 0.0071, 0.6108], ["Ga", 0.6655, 0.3323, 0.6099], ["Ga", 0.8308, 0.6685, 0.6123], ["Ga", 0.8342, 0.166, 0.6093], ["N", 0.1645, 0.6686, 0.5978], ["N", 0.3383, 0.007, 0.5958], ["N", 0.1595, 0.1652, 0.5974], ["N", 0.331, 0.4959, 0.5981], ["N", 0.4936, 0.8331, 0.598], ["N", 0.5015, 0.3366, 0.5964], ["N", 0.6682, 0.671, 0.597], ["N", 0.8316, 0.9984, 0.5966], ["N", 0.6694, 0.1682, 0.5965], ["N", 0.8311, 0.5031, 0.5977], ["N", 0.0006, 0.8343, 0.5985], ["N", 0.9981, 0.3392, 0.5974], ["Ga", 0.1661, 0.6666, 0.5554], ["Ga", 0.3344, 0.0007, 0.5542], ["Ga", 0.165, 0.1662, 0.555], ["Ga", 0.3331, 0.4993, 0.5553], ["Ga", 0.4989, 0.8334, 0.5554], ["Ga", 0.5006, 0.3341, 0.5546], ["Ga", 0.6674, 0.6674, 0.555], ["Ga", 0.8333, 0.9994, 0.5547], ["Ga", 0.6668, 0.1667, 0.5545], ["Ga", 0.8335, 0.5009, 0.5554], ["Ga", 0.9997, 0.8333, 0.5556], ["Ga", 0.9999, 0.3349, 0.5551], ["N", 0.0, 0.5, 0.5413], ["N", 0.1667, 0.8333, 0.5413], ["N", 0.0, 0.0, 0.5413], ["N", 0.1667, 0.3333, 0.5413], ["N", 0.3333, 0.6667, 0.5413], ["N", 0.3333, 0.1667, 0.5413], ["N", 0.5, 0.5, 0.5413], ["N", 0.6667, 0.8333, 0.5413], ["N", 0.5, 0.0, 0.5413], ["N", 0.6667, 0.3333, 0.5413], ["N", 0.8333, 0.6667, 0.5413], ["N", 0.8333, 0.1667, 0.5413], ["Ga", 0.0, 0.5, 0.4986], ["Ga", 0.1667, 0.8333, 0.4986], ["Ga", 0.0, 0.0, 0.4986], ["Ga", 0.1667, 0.3333, 0.4986], ["Ga", 0.3333, 0.6667, 0.4986], ["Ga", 0.3333, 0.1667, 0.4986], ["Ga", 0.5, 0.5, 0.4986], ["Ga", 0.6667, 0.8333, 0.4986], ["Ga", 0.5, 0.0, 0.4986], ["Ga", 0.6667, 0.3333, 0.4986], ["Ga", 0.8333, 0.6667, 0.4986], ["Ga", 0.8333, 0.1667, 0.4986], ["N", 0.1667, 0.6667, 0.4846], ["N", 0.3333, 1.0, 0.4846], ["N", 0.1667, 0.1667, 0.4846], ["N", 0.3333, 0.5, 0.4846], ["N", 0.5, 0.8333, 0.4846], ["N", 0.5, 0.3333, 0.4846], ["N", 0.6667, 0.6667, 0.4846], ["N", 0.8333, 1.0, 0.4846], ["N", 0.6667, 0.1667, 0.4846], ["N", 0.8333, 0.5, 0.4846], ["N", 0.0, 0.8333, 0.4846], ["N", 1.0, 0.3333, 0.4846], ["Ga", 0.1667, 0.6667, 0.4419], ["Ga", 0.3333, 1.0, 0.4419], ["Ga", 0.1667, 0.1667, 0.4419], ["Ga", 0.3333, 0.5, 0.4419], ["Ga", 0.5, 0.8333, 0.4419], ["Ga", 0.5, 0.3333, 0.4419], ["Ga", 0.6667, 0.6667, 0.4419], ["Ga", 0.8333, 1.0, 0.4419], ["Ga", 0.6667, 0.1667, 0.4419], ["Ga", 0.8333, 0.5, 0.4419], ["Ga", 0.0, 0.8333, 0.4419], ["Ga", 1.0, 0.3333, 0.4419], ["N", 0.0, 0.5, 0.428], ["N", 0.1667, 0.8333, 0.428], ["N", 0.0, 0.0, 0.428], ["N", 0.1667, 0.3333, 0.428], ["N", 0.3333, 0.6667, 0.428], ["N", 0.3333, 0.1667, 0.428], ["N", 0.5, 0.5, 0.428], ["N", 0.6667, 0.8333, 0.428], ["N", 0.5, 0.0, 0.428], ["N", 0.6667, 0.3333, 0.428], ["N", 0.8333, 0.6667, 0.428], ["N", 0.8333, 0.1667, 0.428], ["Ga", 0.0, 0.5, 0.3853], ["Ga", 0.1667, 0.8333, 0.3853], ["Ga", 0.0, 0.0, 0.3853], ["Ga", 0.1667, 0.3333, 0.3853], ["Ga", 0.3333, 0.6667, 0.3853], ["Ga", 0.3333, 0.1667, 0.3853], ["Ga", 0.5, 0.5, 0.3853], ["Ga", 0.6667, 0.8333, 0.3853], ["Ga", 0.5, 0.0, 0.3853], ["Ga", 0.6667, 0.3333, 0.3853], ["Ga", 0.8333, 0.6667, 0.3853], ["Ga", 0.8333, 0.1667, 0.3853], ["N", 0.1667, 0.6667, 0.3714], ["N", 0.3333, 1.0, 0.3714], ["N", 0.1667, 0.1667, 0.3714], ["N", 0.3333, 0.5, 0.3714], ["N", 0.5, 0.8333, 0.3714], ["N", 0.5, 0.3333, 0.3714], ["N", 0.6667, 0.6667, 0.3714], ["N", 0.8333, 1.0, 0.3714], ["N", 0.6667, 0.1667, 0.3714], ["N", 0.8333, 0.5, 0.3714], ["N", 0.0, 0.8333, 0.3714], ["N", 1.0, 0.3333, 0.3714], ["H", 0.3333, 1.0, 0.3491], ["H", 0.1667, 0.1667, 0.3491], ["H", 0.3333, 0.5, 0.3491], ["H", 0.5, 0.8333, 0.3491], ["H", 0.6667, 0.6667, 0.3491], ["H", 0.6667, 0.1667, 0.3491], ["H", 0.8333, 0.5, 0.3491], ["H", 0.0, 0.8333, 0.3491], ["H", 1.0, 0.3333, 0.3491], ["Ga", 0.0054, 0.4997, 0.0024], ["Ga", 0.1545, 0.833, 0.0017], ["Ga", 0.9968, 0.0028, 0.0013], ["Ga", 0.1642, 0.3314, 0.9995], ["Ga", 0.3353, 0.6772, 0.9979], ["Ga", 0.3384, 0.1637, 0.9982], ["Ga", 0.4941, 0.4928, 0.0006], ["Ga", 0.6637, 0.8271, 0.003], ["Ga", 0.4998, 0.0025, 0.0032], ["Ga", 0.6739, 0.3439, 0.0034], ["Ga", 0.8301, 0.6699, 0.001], ["Ga", 0.8283, 0.1647, 0.0001], ["N", 0.1692, 0.6726, 0.0144], ["N", 0.3282, 0.9965, 0.0145], ["N", 0.1713, 0.1682, 0.0128], ["N", 0.3285, 0.5032, 0.0122], ["N", 0.5001, 0.8347, 0.0151], ["N", 0.4987, 0.3299, 0.015], ["N", 0.6599, 0.6589, 0.0154], ["N", 0.8285, 0.9995, 0.0147], ["N", 0.6684, 0.1715, 0.015], ["N", 0.8428, 0.5099, 0.0157], ["N", 0.9927, 0.837, 0.0157], ["N", 0.9975, 0.3267, 0.0144], ["Ga", 0.168, 0.6681, 0.0566], ["Ga", 0.3322, 1.0, 0.0568], ["Ga", 0.1682, 0.1672, 0.0559], ["Ga", 0.3324, 0.501, 0.0557], ["Ga", 0.4992, 0.8326, 0.0571], ["Ga", 0.4991, 0.3325, 0.0569], ["Ga", 0.6659, 0.6651, 0.0572], ["Ga", 0.8329, 0.0003, 0.057], ["Ga", 0.6677, 0.1674, 0.0572], ["Ga", 0.8352, 0.5022, 0.0574], ["Ga", 0.9988, 0.8336, 0.0574], ["Ga", 0.9997, 0.3319, 0.0568], ["N", 0.0, 0.5, 0.0706], ["N", 0.1667, 0.8333, 0.0706], ["N", 0.0, 0.0, 0.0706], ["N", 0.1667, 0.3333, 0.0706], ["N", 0.3333, 0.6667, 0.0706], ["N", 0.3333, 0.1667, 0.0706], ["N", 0.5, 0.5, 0.0706], ["N", 0.6667, 0.8333, 0.0706], ["N", 0.5, 0.0, 0.0706], ["N", 0.6667, 0.3333, 0.0706], ["N", 0.8333, 0.6667, 0.0706], ["N", 0.8333, 0.1667, 0.0706], ["Ga", 0.0, 0.5, 0.1133], ["Ga", 0.1667, 0.8333, 0.1133], ["Ga", 0.0, 0.0, 0.1133], ["Ga", 0.1667, 0.3333, 0.1133], ["Ga", 0.3333, 0.6667, 0.1133], ["Ga", 0.3333, 0.1667, 0.1133], ["Ga", 0.5, 0.5, 0.1133], ["Ga", 0.6667, 0.8333, 0.1133], ["Ga", 0.5, 0.0, 0.1133], ["Ga", 0.6667, 0.3333, 0.1133], ["Ga", 0.8333, 0.6667, 0.1133], ["Ga", 0.8333, 0.1667, 0.1133], ["N", 0.1667, 0.6667, 0.1272], ["N", 0.3333, 1.0, 0.1272], ["N", 0.1667, 0.1667, 0.1272], ["N", 0.3333, 0.5, 0.1272], ["N", 0.5, 0.8333, 0.1272], ["N", 0.5, 0.3333, 0.1272], ["N", 0.6667, 0.6667, 0.1272], ["N", 0.8333, 1.0, 0.1272], ["N", 0.6667, 0.1667, 0.1272], ["N", 0.8333, 0.5, 0.1272], ["N", 0.0, 0.8333, 0.1272], ["N", 1.0, 0.3333, 0.1272], ["Ga", 0.1667, 0.6667, 0.1699], ["Ga", 0.3333, 1.0, 0.1699], ["Ga", 0.1667, 0.1667, 0.1699], ["Ga", 0.3333, 0.5, 0.1699], ["Ga", 0.5, 0.8333, 0.1699], ["Ga", 0.5, 0.3333, 0.1699], ["Ga", 0.6667, 0.6667, 0.1699], ["Ga", 0.8333, 1.0, 0.1699], ["Ga", 0.6667, 0.1667, 0.1699], ["Ga", 0.8333, 0.5, 0.1699], ["Ga", 0.0, 0.8333, 0.1699], ["Ga", 1.0, 0.3333, 0.1699], ["N", 0.0, 0.5, 0.1839], ["N", 0.1667, 0.8333, 0.1839], ["N", 0.0, 0.0, 0.1839], ["N", 0.1667, 0.3333, 0.1839], ["N", 0.3333, 0.6667, 0.1839], ["N", 0.3333, 0.1667, 0.1839], ["N", 0.5, 0.5, 0.1839], ["N", 0.6667, 0.8333, 0.1839], ["N", 0.5, 0.0, 0.1839], ["N", 0.6667, 0.3333, 0.1839], ["N", 0.8333, 0.6667, 0.1839], ["N", 0.8333, 0.1667, 0.1839], ["Ga", 0.0, 0.5, 0.2265], ["Ga", 0.1667, 0.8333, 0.2265], ["Ga", 0.0, 0.0, 0.2265], ["Ga", 0.1667, 0.3333, 0.2265], ["Ga", 0.3333, 0.6667, 0.2265], ["Ga", 0.3333, 0.1667, 0.2265], ["Ga", 0.5, 0.5, 0.2265], ["Ga", 0.6667, 0.8333, 0.2265], ["Ga", 0.5, 0.0, 0.2265], ["Ga", 0.6667, 0.3333, 0.2265], ["Ga", 0.8333, 0.6667, 0.2265], ["Ga", 0.8333, 0.1667, 0.2265], ["N", 0.1667, 0.6667, 0.2405], ["N", 0.3333, 1.0, 0.2405], ["N", 0.1667, 0.1667, 0.2405], ["N", 0.3333, 0.5, 0.2405], ["N", 0.5, 0.8333, 0.2405], ["N", 0.5, 0.3333, 0.2405], ["N", 0.6667, 0.6667, 0.2405], ["N", 0.8333, 1.0, 0.2405], ["N", 0.6667, 0.1667, 0.2405], ["N", 0.8333, 0.5, 0.2405], ["N", 0.0, 0.8333, 0.2405], ["N", 1.0, 0.3333, 0.2405], ["H", 0.3333, 1.0, 0.2628], ["H", 0.1667, 0.1667, 0.2628], ["H", 0.3333, 0.5, 0.2628], ["H", 0.5, 0.8333, 0.2628], ["H", 0.6667, 0.6667, 0.2628], ["H", 0.6667, 0.1667, 0.2628], ["H", 0.8333, 0.5, 0.2628], ["H", 0.0, 0.8333, 0.2628], ["H", 1.0, 0.3333, 0.2628], ["O", 0.8349, 0.03, 0.7032], ["Sm", 0.9848, 0.8752, 0.9288], ["Ta", 0.7235, 0.939, 0.87], ["O", 0.1413, 0.1599, 0.698], ["Sm", 0.2958, 0.8811, 0.9361], ["O", 0.5944, 0.7875, 0.8968], ["O", 0.3641, 0.1529, 0.9582], ["Sm", 0.966, 0.6828, 0.8082], ["O", 0.5243, 0.5102, 0.6504], ["O", 0.3829, 0.9226, 0.762], ["O", 0.4737, 0.4589, 0.9614], ["O", 0.8517, 0.1569, 0.6489], ["Sm", 0.4947, 0.1192, 0.8666], ["Ta", 0.9863, 0.1423, 0.6767], ["Sm", 0.2833, 0.0032, 0.7998], ["O", 0.776, 0.375, 0.9056], ["O", 0.3339, 0.1396, 0.8413], ["Sm", 0.6933, 0.4852, 0.8733], ["O", 0.483, 0.0019, 0.824], ["O", 0.3119, 0.6362, 0.6513], ["O", 0.6818, 0.3094, 0.8469], ["O", 0.8096, 0.6735, 0.9049], ["Sm", 0.4813, 0.6044, 0.7412], ["Sm", 0.327, 0.2935, 0.9284], ["O", 0.0032, 0.3152, 0.9103], ["O", 0.1855, 0.2764, 0.837], ["O", 0.8268, 0.003, 0.7787], ["Sm", 0.9405, 0.3727, 0.7456], ["O", 0.6716, 0.322, 0.6497], ["O", 0.5741, 0.7895, 0.7721], ["O", 0.6462, 0.8324, 0.6499], ["Sm", 0.4166, 0.7932, 0.8022], ["O", 0.7841, 0.6654, 0.7834], ["O", 0.1242, 0.6676, 0.9142], ["O", 0.7148, 0.0984, 0.8663], ["Sm", 0.669, 0.4772, 0.6787], ["O", 0.2041, 0.1418, 0.7824], ["O", 0.0343, 0.4947, 0.9637], ["O", 0.1069, 0.1287, 0.9115], ["O", 0.4305, 0.4032, 0.7627], ["Sm", 0.0163, 0.1487, 0.8039], ["O", 0.0724, 0.9038, 0.8273], ["O", 0.1985, 0.732, 0.8185], ["O", 0.5079, 0.2247, 0.7906], ["O", 0.0974, 0.8006, 0.764], ["O", 0.9232, 0.2814, 0.8227], ["Sm", 0.5855, 0.2191, 0.9355], ["Sm", 0.1311, 0.7308, 0.8675], ["O", 0.27, 0.6421, 0.7606], ["Sm", 0.7365, 0.2141, 0.68], ["O", 0.5087, 0.0141, 0.9636], ["Sm", 0.1313, 0.0708, 0.8626], ["Sm", 0.6154, 0.6341, 0.9331], ["O", 0.381, 0.5063, 0.9088], ["O", 0.344, 0.7143, 0.9576], ["O", 0.2951, 0.4666, 0.7117], ["Sm", 0.864, 0.6348, 0.7407], ["Sm", 0.6877, 0.1918, 0.8086], ["O", 0.132, 0.3164, 0.6523], ["Sm", 0.6289, 0.9451, 0.9362], ["Sm", 0.4696, 0.8297, 0.6734], ["O", 0.1145, 0.8411, 0.9625], ["Sm", 0.335, 0.3553, 0.6732], ["O", 0.2108, 0.8802, 0.6491], ["Sm", 0.7341, 0.8111, 0.8041], ["Sm", 0.398, 0.3462, 0.8121], ["O", 0.1457, 0.3106, 0.9576], ["Sm", 0.3657, 0.0596, 0.6801], ["Sm", 0.5589, 0.2534, 0.7433], ["O", 0.5887, 0.8206, 0.8403], ["O", 0.3313, 0.1835, 0.6477], ["Ta", 0.2238, 0.7662, 0.7432], ["O", 0.4935, 0.2923, 0.8995], ["O", 0.993, 0.522, 0.6529], ["O", 0.5422, 0.5133, 0.8461], ["O", 0.8755, 0.9682, 0.8464], ["O", 0.9681, 0.2964, 0.6994], ["O", 0.9709, 0.9925, 0.6528], ["Sm", 0.8955, 0.5441, 0.9385], ["O", 0.1726, 0.9265, 0.8955], ["O", 0.0897, 0.3228, 0.7702], ["Sm", 0.4141, 0.5978, 0.8632], ["O", 0.5577, 0.081, 0.7101], ["O", 0.6471, 0.7983, 0.9634], ["O", 0.8356, 0.0088, 0.9086], ["O", 0.668, 0.61, 0.7171], ["Sm", 0.2221, 0.2645, 0.7425], ["Sm", 0.9109, 0.3554, 0.8688], ["O", 0.3587, 0.5707, 0.8149], ["O", 0.9521, 0.8041, 0.7086], ["O", 0.8235, 0.6828, 0.9611], ["O", 0.1524, 0.5301, 0.8627], ["O", 0.5715, 0.7968, 0.7107], ["O", 0.9787, 0.0229, 0.9618], ["O", 0.5194, 0.0308, 0.6511], ["O", 0.7612, 0.404, 0.7172], ["O", 0.9521, 0.5094, 0.7812], ["O", 0.9178, 0.5786, 0.853], ["Sm", 0.0411, 0.7304, 0.6755], ["O", 0.7123, 0.3827, 0.9649], ["Sm", 0.1422, 0.504, 0.6836], ["Sm", 0.6717, 0.9826, 0.742], ["Sm", 0.7684, 0.809, 0.6861], ["O", 0.4428, 0.276, 0.7041], ["O", 0.8303, 0.6726, 0.6532], ["O", 0.4879, 0.0002, 0.9067], ["Ta", 0.9798, 0.1683, 0.9346], ["Sm", 0.1967, 0.5231, 0.9299], ["O", 0.8178, 0.1478, 0.9581], ["Sm", 0.1311, 0.4867, 0.8105], ["O", 0.2778, 0.8294, 0.7034], ["O", 0.7293, 0.2005, 0.7597], ["O", 0.0565, 0.6002, 0.7197]]}, "definitions": "The barrier for holes is the channel's valence edge less the insulator's, and that for electrons is the insulator's conduction edge less the channel's. By our own rule, the glass's valence edge passes over one filled level for every 20 anions, which in oxides usually puts it 0.2 to 0.7 eV under the highest, and with nitrogen can put it further. Its conduction edge passes over up to as many empty levels that are spread over fewer than ten atoms.", "run_times": ["r²SCAN and HSE06 on the channel's crystal in our DFT code (4 atoms): 11 s on 16 vCPUs (Intel Xeon).", "melt, quench and vibrations of the glass with PET-MAD, 6 runs (99 atoms): 918 to 1,088 s each on 4 vCPUs (Intel Xeon).", "r²SCAN relaxation of the glass in our DFT code, 6 runs (99 atoms): 231 to 822 s each on 16 vCPUs (AMD EPYC, Intel Xeon).", "levels of the glass in our DFT code, once with HSE06 and twice with dielectric-dependent PBE0, 6 runs (99 atoms): 225 to 542 s each on 16 vCPUs (AMD EPYC, Intel Xeon).", "melt and quench of the insulator on the channel with PET-MAD, 10 runs (281 atoms): 718 to 1,325 s each on 16 vCPUs (AMD EPYC, Intel Xeon).", "r²SCAN relaxation of the stack in our DFT code, 10 runs (371 atoms): 453 to 1,570 s each on 16 vCPUs (AMD EPYC, Intel Xeon)."]}